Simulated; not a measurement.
{"material": "amorphous Y₀.₉Ge₀.₁O₁.₅₅ on SiGe₃", "family": "amorphous insulators on silicon, germanium and other cubic channels", "design": {"channel": "SiGe3", "host": "Y", "guest": "Ge", "share": 0.1, "nitrogen": 0}, "what": "one periodic stack of amorphous Y₀.₉Ge₀.₁O₁.₅₅ and SiGe₃(001), with two interfaces", "formula": "Y42Ge69O89Si24", "method": "A stack is periodic, with two abrupt interfaces on SiGe₃(001), and has no native oxide, interlayer, hydrogen or fixed charge. The insulator has just enough extra anions to take the electrons of the faces' cut bonds. The channel is an unstrained, ordered cell of eight atoms, and not a random alloy. The insulator was melted and quenched between the faces by the learned potential PET-MAD, with every mass set to 25 u, under restraints that keep the channel whole, its back bonds free of anions, the anions apart and the film unpolarised. Then r²SCAN relaxed it for up to about eight steps at one k-point, with the channel's inner planes held, and lined up the two sides by the potentials at their atoms. The insulator's edges are medians over 6 cells of the glass alone, which PET-MAD quenched and r²SCAN relaxed. They are from PBE0 with 1/ε∞ of exact exchange, in one snapshot of PET-MAD's zero-point and 300 K vibrations. The channel's edges are HSE06's at r²SCAN's lattice, with the valence edge raised as spin–orbit coupling raises r²SCAN's. The code is our DFT code, but for the channel's lattice and spin–orbit shift and the glass's ε∞, which are VASP's.", "check_against_measurements": {"summary": "This method failed its check, against internal photoemission from one group on 12 channels and photoemission from seven groups on silicon. Between channels, a change in the insulator's conduction edge over the channel's valence edge was 0.68 eV off (root mean square), where 0.5 was allowed and predicting no change gives 0.70. A change of insulator was 0.69 eV off for electrons, against 0.64, and 0.87 for holes, against 0.92. Without silica, both were about twice as far off as predicting no change. Against internal photoemission, the conduction edges of insulators other than silica lay 0.5 eV too low on silicon, on average, and 0.5 eV too high on germanium. Barriers for holes were 0.7 eV too high on average, and Al₂O₃'s and HfO₂'s on silicon 0.9 to 2.3 eV too high. Nine of the alloy channels weren't compared, SiGe among them. The channel's gap, which the barrier for electrons subtracts, is unchecked, as are the density, the permittivity and the bonds.", "properties": {}}, "caveats": ["The potential feels no long-range field, and it sets where the ions near the interface end up, and so the interface's dipole. Melting eight pairs again in r²SCAN moved their mean barriers by up to 0.7 eV, and the standard errors leave that out.", "A stack has a gap if r²SCAN gives it over 0.3 eV at its one k-point. The others are averaged in, and the mean is unsound if they are the majority.", "By our own rule, a cell is partly crystallised if its cations' strongest Bragg peak is over half a perfect crystal's. Glassy ones have 0.15 to 0.4 of it, and some lie between.", "The hybrid's gaps of these glasses can miss those of real films by about 2 eV either way. Silica's is 9.9 eV against a measured 8.9 (Afanas'ev and Stesmans, 2000)."], "this_stack": {"electron_barrier_ev": 2.2, "hole_barrier_ev": 2.649, "r2scan_gap_at_one_k_point_ev": 1.13}, "mean_of_all_stacks": {"electron_barrier_ev": 1.948, "hole_barrier_ev": 2.901, "percent_with_a_gap": 100.0}, "partly_crystallised": false, "strongest_bragg_peak_of_the_cations": 0.28, "mean_atom_of_the_channel_faces": {"bonds_to_insulator_anions": 2.0, "bonds_to_insulator_cations": 0.0, "bonds_along_the_face": 0.0, "share_with_under_four_bonds": 0.0}, "largest_force_left_ev_angstrom": 0.108, "quench_ps": 13.8, "structure_from_learned_potential": {"lattice_angstrom": [[11.229, 0.0, 0.0], [0.0, 11.229, 0.0], [0.0, 0.0, 32.076]], "sites_fractional": [["Ge", 0.0192, 0.009, 0.4307], ["Ge", 0.212, 0.2352, 0.4434], ["Ge", 0.0191, 0.5123, 0.4306], ["Ge", 0.2365, 0.7158, 0.4379], ["Ge", 0.5044, 0.0092, 0.4399], ["Ge", 0.7327, 0.2195, 0.446], ["Ge", 0.5282, 0.5115, 0.4339], ["Ge", 0.727, 0.7549, 0.4411], ["Ge", 0.3652, 0.1293, 0.3988], ["Ge", 0.3768, 0.6149, 0.3916], ["Ge", 0.8702, 0.1234, 0.3941], ["Ge", 0.8721, 0.6365, 0.3961], ["Si", 0.1262, 0.3698, 0.3905], ["Si", 0.1388, 0.8704, 0.3933], ["Si", 0.638, 0.3651, 0.3959], ["Si", 0.6192, 0.8814, 0.3929], ["Si", 0.2548, 0.0, 0.3516], ["Si", 0.2495, 0.4939, 0.3494], ["Si", 0.7471, 0.9983, 0.3507], ["Si", 0.7529, 0.4993, 0.3528], ["Ge", 0.996, 0.2493, 0.3499], ["Ge", 0.002, 0.7545, 0.3511], ["Ge", 0.499, 0.2511, 0.3532], ["Ge", 0.4997, 0.751, 0.3504], ["Ge", 0.1264, 0.1236, 0.3063], ["Ge", 0.3736, 0.3764, 0.3063], ["Ge", 0.1264, 0.6236, 0.3063], ["Ge", 0.3736, 0.8764, 0.3063], ["Ge", 0.6264, 0.1236, 0.3063], ["Ge", 0.8736, 0.3764, 0.3063], ["Ge", 0.6264, 0.6236, 0.3063], ["Ge", 0.8736, 0.8764, 0.3063], ["Ge", 0.0014, 0.9986, 0.2616], ["Ge", 0.2486, 0.2514, 0.2616], ["Ge", 0.0014, 0.4986, 0.2616], ["Ge", 0.2486, 0.7514, 0.2616], ["Ge", 0.5014, 0.9986, 0.2616], ["Ge", 0.7486, 0.2514, 0.2616], ["Ge", 0.5014, 0.4986, 0.2616], ["Ge", 0.7486, 0.7514, 0.2616], ["Ge", 0.3736, 0.1236, 0.2178], ["Ge", 0.3736, 0.6236, 0.2178], ["Ge", 0.8736, 0.1236, 0.2178], ["Ge", 0.8736, 0.6236, 0.2178], ["Si", 0.1264, 0.3764, 0.2178], ["Si", 0.1264, 0.8764, 0.2178], ["Si", 0.6264, 0.3764, 0.2178], ["Si", 0.6264, 0.8764, 0.2178], ["Si", 0.2486, 0.9986, 0.175], ["Si", 0.2486, 0.4986, 0.175], ["Si", 0.7486, 0.9986, 0.175], ["Si", 0.7486, 0.4986, 0.175], ["Ge", 0.0014, 0.2514, 0.175], ["Ge", 0.0014, 0.7514, 0.175], ["Ge", 0.5014, 0.2514, 0.175], ["Ge", 0.5014, 0.7514, 0.175], ["Ge", 0.1264, 0.1236, 0.1313], ["Ge", 0.3736, 0.3764, 0.1313], ["Ge", 0.1264, 0.6236, 0.1313], ["Ge", 0.3736, 0.8764, 0.1313], ["Ge", 0.6264, 0.1236, 0.1313], ["Ge", 0.8736, 0.3764, 0.1313], ["Ge", 0.6264, 0.6236, 0.1313], ["Ge", 0.8736, 0.8764, 0.1313], ["Ge", 0.0078, 0.9933, 0.0834], ["Ge", 0.2475, 0.2596, 0.0855], ["Ge", 0.0004, 0.4998, 0.0831], ["Ge", 0.256, 0.7454, 0.0877], ["Ge", 0.5015, 0.9975, 0.0869], ["Ge", 0.7626, 0.2394, 0.0846], ["Ge", 0.5049, 0.4892, 0.0878], ["Ge", 0.7536, 0.7518, 0.0843], ["Ge", 0.3856, 0.1376, 0.0457], ["Ge", 0.3649, 0.6022, 0.0458], ["Ge", 0.8807, 0.1085, 0.0343], ["Ge", 0.8819, 0.6319, 0.0368], ["Si", 0.1277, 0.3804, 0.0373], ["Si", 0.1548, 0.8789, 0.0428], ["Si", 0.6416, 0.3747, 0.0462], ["Si", 0.6227, 0.874, 0.0422], ["Si", 0.2696, 0.021, 0.0019], ["Si", 0.227, 0.5258, 0.9931], ["Si", 0.7204, 0.0046, 0.9944], ["Si", 0.7369, 0.5081, 0.001], ["Ge", 0.0398, 0.2212, 0.9923], ["Ge", 0.0388, 0.7569, 0.9958], ["Ge", 0.5351, 0.2388, 0.0016], ["Ge", 0.5168, 0.7054, 0.0084], ["O", 0.4971, 0.9717, 0.8762], ["O", 0.0444, 0.2508, 0.939], ["O", 0.2009, 0.4113, 0.7341], ["Y", 0.359, 0.8348, 0.8413], ["O", 0.6995, 0.5188, 0.6424], ["O", 0.2037, 0.7206, 0.826], ["O", 0.7515, 0.8818, 0.8322], ["Y", 0.4996, 0.1293, 0.6142], ["O", 0.892, 0.0207, 0.7174], ["Y", 0.0885, 0.04, 0.7194], ["O", 0.303, 0.7211, 0.4878], ["Y", 0.8826, 0.9372, 0.78], ["Ge", 0.0567, 0.7662, 0.6648], ["O", 0.7487, 0.1286, 0.8838], ["O", 0.124, 0.4505, 0.5475], ["O", 0.6929, 0.4876, 0.547], ["Ge", 0.5457, 0.8958, 0.7509], ["O", 0.2501, 0.3057, 0.4898], ["O", 0.7325, 0.926, 0.9523], ["Y", 0.9774, 0.4822, 0.8336], ["O", 0.0062, 0.8615, 0.6251], ["Y", 0.1597, 0.2531, 0.779], ["Y", 0.5896, 0.6557, 0.5246], ["O", 0.5591, 0.1375, 0.6801], ["O", 0.1042, 0.5191, 0.8853], ["O", 0.8045, 0.4543, 0.7131], ["Y", 0.7169, 0.452, 0.7773], ["O", 0.9829, 0.0116, 0.8774], ["Y", 0.1198, 0.7055, 0.8956], ["Y", 0.8355, 0.8159, 0.5967], ["O", 0.1781, 0.9513, 0.5517], ["O", 0.3029, 0.1519, 0.6109], ["O", 0.0221, 0.8352, 0.9476], ["O", 0.9442, 0.4373, 0.469], ["O", 0.3582, 0.8744, 0.617], ["O", 0.0255, 0.2057, 0.5599], ["Y", 0.7568, 0.6464, 0.6957], ["Y", 0.5574, 0.8362, 0.9208], ["Ge", 0.4542, 0.3564, 0.8321], ["Y", 0.231, 0.2791, 0.5633], ["Y", 0.641, 0.0603, 0.8326], ["O", 0.714, 0.8026, 0.493], ["O", 0.5119, 0.0352, 0.7756], ["O", 0.9524, 0.9366, 0.4722], ["O", 0.9592, 0.6728, 0.6926], ["Ge", 0.7714, 0.5369, 0.5934], ["O", 0.0348, 0.0978, 0.7856], ["Y", 0.9238, 0.1833, 0.8486], ["Y", 0.9439, 0.2412, 0.6299], ["O", 0.5353, 0.2365, 0.8554], ["Y", 0.1389, 0.0182, 0.9158], ["O", 0.6395, 0.1223, 0.983], ["O", 0.0585, 0.8412, 0.765], ["O", 0.9373, 0.702, 0.8804], ["O", 0.4044, 0.6271, 0.5575], ["O", 0.5064, 0.2798, 0.9491], ["Y", 0.4275, 0.4827, 0.6148], ["Y", 0.4553, 0.5452, 0.9138], ["Ge", 0.1392, 0.71, 0.7757], ["O", 0.6515, 0.2823, 0.7456], ["O", 0.8416, 0.9702, 0.5553], ["O", 0.2633, 0.6738, 0.7416], ["O", 0.1466, 0.0912, 0.9865], ["Y", 0.5512, 0.7987, 0.6206], ["O", 0.4553, 0.6431, 0.6547], ["Y", 0.1829, 0.3507, 0.8992], ["O", 0.6287, 0.6001, 0.9875], ["Y", 0.7931, 0.5627, 0.8999], ["O", 0.4537, 0.9493, 0.4866], ["O", 0.7002, 0.9044, 0.7426], ["O", 0.9066, 0.6266, 0.5948], ["Y", 0.6483, 0.7059, 0.8239], ["O", 0.7877, 0.4403, 0.9607], ["Y", 0.7158, 0.004, 0.6787], ["O", 0.6342, 0.9811, 0.6141], ["O", 0.0888, 0.3085, 0.8404], ["Y", 0.1946, 0.9852, 0.6186], ["Y", 0.8535, 0.8727, 0.8958], ["Y", 0.6501, 0.9831, 0.5297], ["O", 0.6237, 0.6308, 0.4515], ["O", 0.7376, 0.8093, 0.657], ["O", 0.631, 0.0974, 0.4605], ["O", 0.3634, 0.4138, 0.8718], ["O", 0.0441, 0.585, 0.7776], ["O", 0.5214, 0.4725, 0.8031], ["Y", 0.0103, 0.0243, 0.5285], ["Y", 0.3706, 0.4876, 0.7469], ["O", 0.2352, 0.8693, 0.8918], ["Y", 0.3268, 0.7614, 0.6809], ["O", 0.4418, 0.3759, 0.6984], ["O", 0.4864, 0.4747, 0.4857], ["O", 0.7839, 0.5631, 0.8311], ["O", 0.4966, 0.8, 0.7905], ["Y", 0.852, 0.2114, 0.7416], ["O", 0.7637, 0.2647, 0.4978], ["O", 0.4713, 0.708, 0.8723], ["O", 0.8008, 0.1119, 0.7988], ["O", 0.6867, 0.6859, 0.5836], ["O", 0.9066, 0.3669, 0.7828], ["O", 0.1598, 0.8785, 0.6845], ["O", 0.1045, 0.1216, 0.4614], ["O", 0.1413, 0.6365, 0.9758], ["O", 0.7946, 0.2007, 0.6691], ["O", 0.3502, 0.0023, 0.9604], ["Y", 0.2976, 0.516, 0.5118], ["O", 0.2514, 0.4067, 0.6218], ["O", 0.6999, 0.733, 0.8979], ["O", 0.8528, 0.3661, 0.8766], ["O", 0.482, 0.8736, 0.7019], ["O", 0.0372, 0.3937, 0.6568], ["O", 0.5591, 0.3236, 0.6115], ["O", 0.5539, 0.141, 0.5487], ["O", 0.6179, 0.4723, 0.8966], ["Y", 0.4283, 0.1303, 0.9101], ["O", 0.1426, 0.5921, 0.4552], ["Y", 0.2087, 0.2862, 0.6761], ["Y", 0.0779, 0.5216, 0.6089], ["Y", 0.6992, 0.298, 0.9109], ["Y", 0.5751, 0.3269, 0.5378], ["O", 0.0908, 0.126, 0.6528], ["O", 0.1663, 0.6679, 0.6449], ["Y", 0.0018, 0.4625, 0.7228], ["Y", 0.6519, 0.339, 0.6752], ["O", 0.6752, 0.6337, 0.7564], ["O", 0.2644, 0.1501, 0.7263], ["Y", 0.9314, 0.3571, 0.5275], ["O", 0.3644, 0.3048, 0.7897], ["O", 0.294, 0.4684, 0.9536], ["O", 0.4501, 0.7187, 0.9583], ["O", 0.2553, 0.1608, 0.893], ["Y", 0.4647, 0.1911, 0.7362], ["O", 0.3913, 0.3828, 0.553], ["Y", 0.3486, 0.8449, 0.5388], ["O", 0.872, 0.3982, 0.591], ["O", 0.5365, 0.8364, 0.5523], ["O", 0.0362, 0.2531, 0.7215]]}, "structure_after_r2scan": {"lattice_angstrom": [[11.229, 0.0, 0.0], [0.0, 11.229, 0.0], [0.0, 0.0, 32.076]], "sites_fractional": [["Ge", 0.0146, 0.0112, 0.4307], ["Ge", 0.2037, 0.2414, 0.4425], ["Ge", 0.0119, 0.5144, 0.4296], ["Ge", 0.23, 0.7186, 0.4362], ["Ge", 0.4982, 0.0125, 0.438], ["Ge", 0.7251, 0.223, 0.4449], ["Ge", 0.5185, 0.5142, 0.4338], ["Ge", 0.7159, 0.757, 0.441], ["Ge", 0.3596, 0.134, 0.3987], ["Ge", 0.3714, 0.6176, 0.3909], ["Ge", 0.8663, 0.125, 0.3943], ["Ge", 0.8667, 0.6413, 0.3971], ["Si", 0.12, 0.3741, 0.3898], ["Si", 0.1337, 0.8742, 0.3931], ["Si", 0.6313, 0.3694, 0.3963], ["Si", 0.6144, 0.8836, 0.3924], ["Si", 0.2539, 0.0005, 0.3511], ["Si", 0.2477, 0.4937, 0.3487], ["Si", 0.7458, 0.9984, 0.3503], ["Si", 0.7516, 0.5007, 0.3528], ["Ge", 0.9946, 0.2485, 0.3494], ["Ge", 0.0, 0.7542, 0.3508], ["Ge", 0.4976, 0.2514, 0.3526], ["Ge", 0.4989, 0.7505, 0.3497], ["Ge", 0.1264, 0.1236, 0.3063], ["Ge", 0.3736, 0.3764, 0.3063], ["Ge", 0.1264, 0.6236, 0.3063], ["Ge", 0.3736, 0.8764, 0.3063], ["Ge", 0.6264, 0.1236, 0.3063], ["Ge", 0.8736, 0.3764, 0.3063], ["Ge", 0.6264, 0.6236, 0.3063], ["Ge", 0.8736, 0.8764, 0.3063], ["Ge", 0.0014, 0.9986, 0.2616], ["Ge", 0.2486, 0.2514, 0.2616], ["Ge", 0.0014, 0.4986, 0.2616], ["Ge", 0.2486, 0.7514, 0.2616], ["Ge", 0.5014, 0.9986, 0.2616], ["Ge", 0.7486, 0.2514, 0.2616], ["Ge", 0.5014, 0.4986, 0.2616], ["Ge", 0.7486, 0.7514, 0.2616], ["Ge", 0.3736, 0.1236, 0.2178], ["Ge", 0.3736, 0.6236, 0.2178], ["Ge", 0.8736, 0.1236, 0.2178], ["Ge", 0.8736, 0.6236, 0.2178], ["Si", 0.1264, 0.3764, 0.2178], ["Si", 0.1264, 0.8764, 0.2178], ["Si", 0.6264, 0.3764, 0.2178], ["Si", 0.6264, 0.8764, 0.2178], ["Si", 0.2486, 0.9986, 0.175], ["Si", 0.2486, 0.4986, 0.175], ["Si", 0.7486, 0.9986, 0.175], ["Si", 0.7486, 0.4986, 0.175], ["Ge", 0.0014, 0.2514, 0.175], ["Ge", 0.0014, 0.7514, 0.175], ["Ge", 0.5014, 0.2514, 0.175], ["Ge", 0.5014, 0.7514, 0.175], ["Ge", 0.1264, 0.1236, 0.1313], ["Ge", 0.3736, 0.3764, 0.1313], ["Ge", 0.1264, 0.6236, 0.1313], ["Ge", 0.3736, 0.8764, 0.1313], ["Ge", 0.6264, 0.1236, 0.1313], ["Ge", 0.8736, 0.3764, 0.1313], ["Ge", 0.6264, 0.6236, 0.1313], ["Ge", 0.8736, 0.8764, 0.1313], ["Ge", 0.0061, 0.9958, 0.0838], ["Ge", 0.246, 0.2601, 0.0861], ["Ge", 0.9985, 0.5013, 0.084], ["Ge", 0.2539, 0.747, 0.0877], ["Ge", 0.5003, 0.9984, 0.0876], ["Ge", 0.7595, 0.2413, 0.0848], ["Ge", 0.5018, 0.4914, 0.0879], ["Ge", 0.7523, 0.7508, 0.085], ["Ge", 0.3803, 0.1354, 0.0463], ["Ge", 0.3619, 0.6039, 0.0451], ["Ge", 0.8752, 0.108, 0.0342], ["Ge", 0.8791, 0.6315, 0.0369], ["Si", 0.1241, 0.3815, 0.0383], ["Si", 0.1512, 0.8815, 0.0427], ["Si", 0.6363, 0.3762, 0.0459], ["Si", 0.6196, 0.8731, 0.0432], ["Si", 0.2623, 0.0245, 0.0011], ["Si", 0.2185, 0.5285, 0.994], ["Si", 0.711, 0.005, 0.9954], ["Si", 0.7305, 0.5122, 0.0012], ["Ge", 0.0306, 0.2254, 0.9944], ["Ge", 0.0323, 0.7611, 0.9973], ["Ge", 0.5267, 0.239, 0.0029], ["Ge", 0.5122, 0.7098, 0.0081], ["O", 0.4727, 0.9852, 0.874], ["O", 0.0268, 0.2539, 0.941], ["O", 0.1742, 0.4234, 0.7354], ["Y", 0.3321, 0.8535, 0.84], ["O", 0.6811, 0.5261, 0.6416], ["O", 0.1759, 0.739, 0.825], ["O", 0.7297, 0.8963, 0.8305], ["Y", 0.4823, 0.1395, 0.6127], ["O", 0.8675, 0.0345, 0.7164], ["Y", 0.0649, 0.0527, 0.718], ["O", 0.2935, 0.7275, 0.4865], ["Y", 0.8598, 0.9524, 0.779], ["Ge", 0.033, 0.7776, 0.6636], ["O", 0.7222, 0.1397, 0.8828], ["O", 0.1063, 0.4595, 0.5463], ["O", 0.6767, 0.497, 0.5464], ["Ge", 0.5153, 0.9117, 0.7501], ["O", 0.2383, 0.3121, 0.4892], ["O", 0.7142, 0.9322, 0.9518], ["Y", 0.9504, 0.4944, 0.8345], ["O", 0.9796, 0.8742, 0.6248], ["Y", 0.1333, 0.2631, 0.7794], ["Y", 0.5711, 0.6655, 0.5242], ["O", 0.5366, 0.1485, 0.6796], ["O", 0.0839, 0.5327, 0.8844], ["O", 0.7799, 0.4628, 0.7133], ["Y", 0.6917, 0.4655, 0.7774], ["O", 0.9574, 0.0243, 0.8785], ["Y", 0.0945, 0.7196, 0.8945], ["Y", 0.8094, 0.8284, 0.5965], ["O", 0.1593, 0.9568, 0.5519], ["O", 0.288, 0.1556, 0.6072], ["O", 0.0107, 0.8395, 0.9496], ["O", 0.9396, 0.4358, 0.4677], ["O", 0.336, 0.8792, 0.6165], ["O", 0.0088, 0.2138, 0.5598], ["Y", 0.7351, 0.655, 0.6945], ["Y", 0.5275, 0.8516, 0.9207], ["Ge", 0.4282, 0.3676, 0.831], ["Y", 0.212, 0.2866, 0.5626], ["Y", 0.6164, 0.0738, 0.8306], ["O", 0.7007, 0.8067, 0.4927], ["O", 0.4774, 0.0489, 0.7756], ["O", 0.9484, 0.9404, 0.4725], ["O", 0.9368, 0.6838, 0.6918], ["Ge", 0.7531, 0.5474, 0.5929], ["O", 0.0126, 0.1065, 0.7851], ["Y", 0.8977, 0.1953, 0.8486], ["Y", 0.9252, 0.2537, 0.6305], ["O", 0.5114, 0.2496, 0.854], ["Y", 0.1134, 0.0293, 0.9168], ["O", 0.6321, 0.1242, 0.9869], ["O", 0.0318, 0.8525, 0.7629], ["O", 0.9092, 0.7135, 0.8826], ["O", 0.3862, 0.6356, 0.5573], ["O", 0.4936, 0.2751, 0.9503], ["Y", 0.4039, 0.4913, 0.6144], ["Y", 0.4244, 0.5605, 0.9107], ["Ge", 0.1123, 0.7225, 0.7749], ["O", 0.6231, 0.2968, 0.7452], ["O", 0.8213, 0.9781, 0.5536], ["O", 0.2359, 0.6834, 0.741], ["O", 0.1402, 0.0978, 0.987], ["Y", 0.5279, 0.8071, 0.6205], ["O", 0.4323, 0.6513, 0.6548], ["Y", 0.1566, 0.361, 0.8995], ["O", 0.6312, 0.6139, 0.9889], ["Y", 0.7609, 0.5788, 0.9004], ["O", 0.4471, 0.9551, 0.4852], ["O", 0.6697, 0.9269, 0.7429], ["O", 0.8857, 0.6403, 0.5947], ["Y", 0.6239, 0.7224, 0.8224], ["O", 0.7699, 0.4474, 0.9587], ["Y", 0.6925, 0.0151, 0.6786], ["O", 0.616, 0.9895, 0.6131], ["O", 0.0616, 0.3196, 0.8409], ["Y", 0.1769, 0.9958, 0.618], ["Y", 0.8248, 0.8862, 0.894], ["Y", 0.6304, 0.9917, 0.5283], ["O", 0.6126, 0.6339, 0.4515], ["O", 0.7117, 0.8192, 0.6577], ["O", 0.625, 0.1, 0.4589], ["O", 0.3361, 0.4218, 0.8707], ["O", 0.0175, 0.5976, 0.7781], ["O", 0.4942, 0.4854, 0.8024], ["Y", 0.9916, 0.0306, 0.5291], ["Y", 0.3439, 0.4991, 0.7468], ["O", 0.2099, 0.8841, 0.8911], ["Y", 0.3023, 0.7698, 0.6801], ["O", 0.4072, 0.3854, 0.6971], ["O", 0.4718, 0.4799, 0.4852], ["O", 0.756, 0.5768, 0.8315], ["O", 0.4701, 0.8129, 0.7894], ["Y", 0.8256, 0.2264, 0.7406], ["O", 0.754, 0.27, 0.4965], ["O", 0.4383, 0.7255, 0.8721], ["O", 0.7776, 0.1273, 0.798], ["O", 0.6644, 0.6941, 0.5838], ["O", 0.8813, 0.38, 0.7829], ["O", 0.137, 0.8895, 0.6832], ["O", 0.0975, 0.1275, 0.4598], ["O", 0.1322, 0.6395, 0.9782], ["O", 0.7716, 0.2145, 0.6682], ["O", 0.3408, 0.0059, 0.959], ["Y", 0.2802, 0.5222, 0.5109], ["O", 0.2278, 0.4131, 0.6206], ["O", 0.6684, 0.7497, 0.8949], ["O", 0.8264, 0.378, 0.8757], ["O", 0.4529, 0.8866, 0.7012], ["O", 0.0163, 0.4078, 0.6576], ["O", 0.5374, 0.3341, 0.611], ["O", 0.5395, 0.1525, 0.5477], ["O", 0.5883, 0.4844, 0.8974], ["Y", 0.4048, 0.142, 0.9083], ["O", 0.1363, 0.5949, 0.4538], ["Y", 0.1868, 0.3027, 0.6773], ["Y", 0.0548, 0.5306, 0.6077], ["Y", 0.675, 0.31, 0.9105], ["Y", 0.5559, 0.3388, 0.5372], ["O", 0.074, 0.1403, 0.6522], ["O", 0.1417, 0.6792, 0.6432], ["Y", 0.9775, 0.4747, 0.7233], ["Y", 0.6286, 0.3496, 0.6747], ["O", 0.6545, 0.6474, 0.7557], ["O", 0.2386, 0.1623, 0.7263], ["Y", 0.916, 0.3646, 0.527], ["O", 0.3386, 0.3161, 0.7888], ["O", 0.2765, 0.4729, 0.9524], ["O", 0.4415, 0.7193, 0.9585], ["O", 0.2301, 0.171, 0.8933], ["Y", 0.4376, 0.2038, 0.735], ["O", 0.3725, 0.3922, 0.553], ["Y", 0.3296, 0.851, 0.5385], ["O", 0.8587, 0.4115, 0.5906], ["O", 0.5171, 0.8457, 0.5521], ["O", 0.0103, 0.2645, 0.7213]]}, "definitions": "The barrier for holes is the channel's valence edge less the insulator's, and that for electrons is the insulator's conduction edge less the channel's. By our own rule, the glass's valence edge passes over one filled level for every 20 anions, which in oxides usually puts it 0.2 to 0.7 eV under the highest, and with nitrogen can put it further. Its conduction edge passes over up to as many empty levels that are spread over fewer than ten atoms.", "run_times": ["r²SCAN and HSE06 on the channel's crystal in our DFT code (8 atoms): 227 s on 16 vCPUs (AMD EPYC).", "melt, quench and vibrations of the glass with PET-MAD, 6 runs (102 atoms): 1,871 to 2,414 s each on 4 vCPUs (AMD EPYC).", "r²SCAN relaxation of the glass in our DFT code, 6 runs (102 atoms): 98 to 624 s each on 16 vCPUs (AMD EPYC, Intel Xeon).", "levels of the glass in our DFT code, once with HSE06 and twice with dielectric-dependent PBE0, 6 runs (102 atoms): 243 to 531 s each on 16 vCPUs (AMD EPYC, Intel Xeon).", "melt and quench of the insulator on the channel with PET-MAD, 10 runs (224 atoms): 868 to 2,345 s each on 16 vCPUs (AMD EPYC).", "r²SCAN relaxation of the stack in our DFT code, 10 runs (224 atoms): 247 to 515 s each on 16 vCPUs (AMD EPYC, Intel Xeon)."]}